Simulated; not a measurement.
{"material": "amorphous Si₉₅P₅ oxide", "family": "silicate glasses and oxynitrides", "design": {"base": "Si", "second": "P", "second_percent": 5, "third": null, "third_percent": 0, "fourth": null, "fourth_percent": 0, "nitrogen": 0}, "nominal_atomic_percent": {"O": 66.94, "P": 1.65, "Si": 31.4}, "method": "One cell of this glass, which learned potentials quenched from the melt and DFT then relaxed. One cell's values scatter about the glass's. Springs kept the hot anions from pairing. So fast a quench leaves more disorder than a real glass has, and the composition may really crystallise or unmix. VASP then calculated the cells in r²SCAN+rVV10 at one k-point, without spin. A cell counts as relaxed if no force is over 0.15 eV/Å. A learned potential proposes how the ions follow a strain or a field, and directions in which it slides are pinned. That can leave one cell's modulus a fifth too high. The moduli are Voigt's averages, an upper bound. Neighbours are counted within 1.32 times the cation's usual distance to its three nearest anions, and their means are over the cations. The mean bond length averages each kind of bond's median. The formation energy is from the elements' crystals and molecules, whose runs had their own cutoff and k-meshes, with no correction. The electrons' responses are plain r²SCAN's. The spectrum is of independent electrons on a finer mesh, with the empty bands raised by HSE06's shift. Tauc's line is fitted where α is 30,000 to 200,000 per cm, and no gap is given where it ends well below the cells' lowest transitions. The index is at 633 nm, from ε∞ in a finite field, with that spectrum's dispersion.", "check_against_measurements": {"summary": "Against measurements on dense films and bulk glasses of oxides and oxynitrides, this method's mean error, and its root-mean-square error in a change, were: density 1% low and 5% (45 cases); Young's modulus 18% low and 21% (29 cases); index 1% high and 3% (34 cases); dielectric constant κ 3% low and 37% (76 cases); Tauc gap 13% low and 23% (31 cases, and 1 with no value). Over amorphous materials of all sorts, they were 1% high and 2% for 50 bond lengths, and 1% high and 13% for 53 coordination numbers. No formation energy or thermal conductivity was compared.", "properties": {"density": {"bar": "met", "least_change_taken_as_resolved": "12%"}, "Young's modulus": {"bar": "missed, with an error in a change of 21% (23% among films), against a bar of 11% and 64% for predicting no change", "least_change_taken_as_resolved": "26%"}, "refractive index": {"bar": "missed, with an error in a change of 4.1% among films, against a bar of 3.5% and 19% for predicting no change", "least_change_taken_as_resolved": "7%"}, "dielectric constant κ": {"bar": "missed, with an error in a change of 37% (45% among films), against a bar of 15% and 90% for predicting no change", "least_change_taken_as_resolved": "57%"}, "Tauc gap": {"bar": "missed, with an error in a change of 23%, against a bar of 9% and 39% for predicting no change", "least_change_taken_as_resolved": "26%"}, "mean bond length": {"bar": "missed, with an error in a change of 2.7% among films, against a bar of 2% and 22% for predicting no change", "least_change_taken_as_resolved": "4%"}, "mean coordination number": {"bar": "missed, with an error in a change of 13% (15% among films), against a bar of 10% and 69% for predicting no change", "least_change_taken_as_resolved": "17%"}}}, "atoms_in_the_cell": {"O": 67, "P": 2, "Si": 31}, "density_g_per_cm3": 2.344, "youngs_modulus_gpa": 70.098, "mean_coordination": 4.0, "mean_bond_length_angstrom": 1.622, "formation_energy_ev_per_atom": -2.899, "static_dielectric_constant": 4.002, "refractive_index": 1.487, "tauc_gap_ev": 7.886, "bulk_modulus_gpa": 46.48, "shear_modulus_gpa": 28.07, "electronic_dielectric_constant": 2.187, "hse06_gap_between_levels_at_gamma_ev": 6.743, "failures": [], "structure_from_the_learned_potential": {"cubic_cell_side_angstrom": 11.258, "positions_angstrom": {"O": [[8.004, 0.258, 6.981], [9.486, 1.882, 5.691], [8.702, 1.014, 2.598], [9.07, 6.823, 2.349], [2.108, 0.243, 2.982], [7.404, 1.769, 9.846], [5.032, 7.306, 5.249], [2.969, 9.155, 3.02], [9.727, 5.525, 9.376], [2.984, 2.376, 8.833], [3.484, 9.322, 9.526], [7.545, 7.094, 9.092], [6.103, 5.058, 5.877], [7.335, 6.769, 4.43], [9.236, 5.0, 4.831], [7.221, 4.454, 9.486], [0.104, 3.639, 5.607], [6.521, 8.642, 6.994], [1.264, 10.028, 5.177], [10.828, 10.648, 3.266], [2.949, 4.626, 4.626], [10.23, 7.31, 5.15], [8.178, 5.938, 0.121], [0.661, 2.014, 9.886], [8.423, 6.888, 6.756], [10.263, 7.283, 0.156], [0.424, 8.318, 7.156], [2.603, 10.344, 0.593], [8.722, 9.283, 8.19], [7.31, 3.157, 3.147], [5.247, 5.541, 3.524], [1.096, 4.466, 9.019], [0.933, 8.018, 1.842], [1.425, 5.914, 0.488], [10.334, 3.175, 3.27], [2.707, 6.635, 3.173], [9.856, 0.533, 8.855], [10.982, 1.26, 1.466], [7.981, 8.298, 0.512], [9.141, 3.09, 1.066], [5.544, 9.77, 4.67], [6.718, 1.869, 1.033], [4.938, 1.121, 10.443], [0.482, 5.319, 3.687], [4.647, 10.832, 2.222], [3.358, 7.915, 0.756], [6.264, 0.787, 3.636], [7.951, 2.881, 7.573], [10.207, 3.259, 8.408], [10.991, 5.745, 7.206], [0.623, 3.688, 1.28], [10.503, 10.533, 6.721], [1.839, 10.378, 7.737], [2.618, 3.674, 10.956], [1.563, 6.7, 5.591], [4.026, 9.212, 6.84], [7.035, 9.812, 2.443], [0.437, 1.598, 7.275], [4.234, 0.22, 8.12], [6.981, 10.735, 11.201], [3.207, 4.351, 2.051], [5.472, 2.67, 8.404], [1.274, 8.299, 10.542], [9.362, 10.319, 1.11], [6.749, 2.207, 5.556], [4.768, 2.957, 3.786], [0.649, 1.283, 4.732]], "P": [[5.951, 6.083, 4.845], [8.885, 7.073, 0.925]], "Si": [[3.078, 10.525, 2.15], [1.838, 3.145, 9.655], [10.63, 2.826, 1.72], [10.872, 1.792, 8.667], [5.299, 8.777, 5.937], [4.053, 4.363, 3.461], [2.0, 4.459, 0.957], [4.393, 1.602, 8.962], [5.858, 10.56, 3.278], [10.625, 4.334, 4.336], [7.797, 7.992, 7.758], [3.405, 10.087, 8.065], [7.976, 2.327, 1.935], [9.99, 0.149, 2.12], [2.522, 7.869, 2.196], [6.233, 2.328, 4.051], [6.486, 1.014, 10.945], [1.897, 5.813, 4.309], [0.713, 9.841, 6.699], [9.24, 10.752, 7.718], [0.131, 7.009, 6.283], [11.093, 2.068, 5.85], [10.833, 4.756, 8.474], [0.606, 7.325, 0.413], [2.718, 8.994, 10.915], [8.163, 5.734, 9.746], [8.79, 6.507, 5.216], [7.001, 2.989, 8.839], [0.919, 11.131, 4.034], [7.811, 9.84, 1.019], [8.038, 1.796, 6.404]]}}, "structure_relaxed_by_dft": {"cubic_cell_side_angstrom": 11.24, "positions_angstrom": {"O": [[7.987, 0.267, 6.984], [9.472, 1.88, 5.674], [8.696, 1.005, 2.593], [9.06, 6.798, 2.36], [2.105, 0.246, 2.975], [7.395, 1.751, 9.827], [5.021, 7.278, 5.25], [2.983, 9.148, 3.011], [9.71, 5.527, 9.37], [2.98, 2.373, 8.802], [3.482, 9.309, 9.501], [7.525, 7.08, 9.087], [6.105, 5.034, 5.846], [7.316, 6.763, 4.417], [9.221, 4.991, 4.831], [7.206, 4.441, 9.487], [0.113, 3.636, 5.599], [6.502, 8.629, 6.987], [1.262, 10.002, 5.17], [10.812, 10.614, 3.255], [2.945, 4.621, 4.625], [10.211, 7.311, 5.137], [8.169, 5.916, 0.139], [0.672, 2.01, 9.885], [8.401, 6.88, 6.745], [10.234, 7.283, 0.168], [0.414, 8.308, 7.16], [2.605, 10.337, 0.585], [8.702, 9.268, 8.189], [7.303, 3.154, 3.137], [5.239, 5.54, 3.51], [1.095, 4.462, 9.0], [0.933, 8.014, 1.846], [1.416, 5.914, 0.48], [10.327, 3.167, 3.258], [2.706, 6.629, 3.171], [9.845, 0.524, 8.86], [10.976, 1.249, 1.455], [7.957, 8.266, 0.533], [9.127, 3.074, 1.051], [5.54, 9.742, 4.659], [6.701, 1.844, 1.035], [4.919, 1.118, 10.417], [0.479, 5.32, 3.68], [4.655, 10.825, 2.211], [3.352, 7.905, 0.747], [6.262, 0.787, 3.646], [7.956, 2.887, 7.566], [10.187, 3.252, 8.423], [10.959, 5.735, 7.19], [0.621, 3.685, 1.257], [10.479, 10.521, 6.709], [1.829, 10.374, 7.73], [2.628, 3.676, 10.931], [1.559, 6.699, 5.589], [4.001, 9.188, 6.818], [7.04, 9.802, 2.447], [0.432, 1.6, 7.273], [4.235, 0.216, 8.087], [6.957, 10.699, 11.172], [3.198, 4.354, 2.046], [5.472, 2.662, 8.382], [1.259, 8.303, 10.524], [9.347, 10.3, 1.086], [6.739, 2.216, 5.554], [4.761, 2.954, 3.771], [0.646, 1.274, 4.724]], "P": [[5.943, 6.07, 4.83], [8.868, 7.052, 0.94]], "Si": [[3.085, 10.522, 2.141], [1.843, 3.144, 9.633], [10.618, 2.817, 1.706], [10.858, 1.787, 8.672], [5.281, 8.756, 5.926], [4.044, 4.361, 3.454], [1.997, 4.461, 0.945], [4.385, 1.598, 8.93], [5.858, 10.546, 3.277], [10.609, 4.326, 4.326], [7.778, 7.981, 7.754], [3.395, 10.072, 8.042], [7.964, 2.315, 1.928], [9.982, 0.138, 2.106], [2.525, 7.862, 2.192], [6.227, 2.332, 4.049], [6.465, 0.999, 10.923], [1.893, 5.811, 4.307], [0.707, 9.828, 6.692], [9.222, 10.735, 7.718], [0.124, 7.004, 6.278], [11.079, 2.064, 5.843], [10.811, 4.752, 8.463], [0.595, 7.325, 0.416], [2.711, 8.985, 10.887], [8.146, 5.723, 9.744], [8.773, 6.501, 5.203], [6.999, 2.979, 8.827], [0.918, 11.105, 4.026], [7.797, 9.815, 1.012], [8.029, 1.801, 6.396]]}}, "run_times": ["melt and quench on the learned potential PET-MAD-S 1.6 (with VASP's single points, to correct its pressure), 5 runs (100 atoms): 3,804 to 7,170 s each on 4 vCPUs (AMD EPYC, Intel Xeon).", "r²SCAN+rVV10 relaxation in VASP, 6 runs (99 to 100 atoms): 264 to 518 s each on 16 vCPUs (AMD EPYC, Intel Xeon).", "r²SCAN response to a field in VASP, 4 runs (99 to 100 atoms): 648 to 1,640 s each on 16 vCPUs (AMD EPYC, Intel Xeon).", "r²SCAN response to a field in VASP (again, by damped steps, as the Born charges had missed their sum rule), 3 runs (99 to 100 atoms): 915 to 2,924 s each on 16 vCPUs (AMD EPYC, Intel Xeon).", "r²SCAN+rVV10 force constants in VASP, 4 runs (99 to 100 atoms): 518 to 717 s each on 16 vCPUs (AMD EPYC, Intel Xeon).", "r²SCAN+rVV10 elastic constants in VASP, 6 runs (99 to 100 atoms): 817 to 1,442 s each on 16 vCPUs (AMD EPYC).", "HSE06 levels in VASP, 4 runs (99 to 100 atoms): 117 to 160 s each on 16 vCPUs (AMD EPYC).", "r²SCAN optical spectrum in VASP, 4 runs (99 to 100 atoms): 417 to 1,061 s each on 16 vCPUs (AMD EPYC).", "melt and quench on the learned potential PET-MAD-S 1.6 (99 atoms): 6,777 s on 4 vCPUs (AMD EPYC)."]}